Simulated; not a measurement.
{"film": "amorphous In–Ga–Zn oxide (In:Ga:Zn = 4:2:3)", "defect": "one added Cl", "series": "Added Cl atoms in amorphous In–Ga–Zn oxide (In:Ga:Zn = 4:2:3), from site to site", "method": "Plane-wave PAW DFT in our DFT code, at the one k-point (¼, ¼, ¼) and at the film's own fixed lattice. r²SCAN found the structures, with the middle of a smooth cutoff at 330 eV in the searches and then at 540 eV. HSE06, DD-PBE0 and HISS are single points at those structures, at 510 eV. DD-PBE0 has 1/ε∞ = 0.267 of exact exchange, by the film's calculated ε∞, and HISS is a double range-separated hybrid. An even number of electrons was relaxed without spin, and then tested for a lower magnetic state in r²SCAN, but not in the hybrids. \"HSE06, relaxed\" is no single point, but has each structure converged again in HSE06. At each charge DFT relaxed starting structures about the site. Where a first round of those gave a form of the wanted sort, with an even number of electrons, a learned potential proposed more. The lowest form of that sort was taken, which needn't be the lowest in the cell. Where hops were searched, it then settled, step by step, into any lower minimum that it reaches with its charge kept, either over less than 0.2 eV or, if that minimum is no hop away, by a way no higher than its lowest hop. The film wasn't annealed about it. Only the ion Cl⁻ was searched, between the film's atoms or in the place of an O that it pushes out. The first starts lay within about 3.5 Å of the chosen O, and were followed wherever they relaxed to. A formation energy has the Fermi level at the same method's conduction edge, counts Cl from ½Cl₂ at rest, and has Kumagai and Oba's correction for a charge's images. The edges are from a 2×2×2 mesh through Γ. Electrons that spread over more than a quarter of the atoms are the band's, and give no value. Atoms' charges and spins, lengths and harmonic wavenumbers are r²SCAN's, the last with all but the defect's own atoms held. A free energy adds the ideal gases, those atoms' modes and an O₂'s spin states, less the chosen O's three modes for each O of the film that those atoms include or replace, and no other change in the film's vibrations or edges. To see whether the glass itself had relaxed, each of r²SCAN's forms was undone and relaxed, which can miss a gain. A form one hop away wasn't, and may include one. It's the end of a hop that was recorded, and others may end lower. In, Ga and Zn count as bonded to O, F or N within 2.65, 2.35 and 2.5 Å, and to Cl within 0.35 more. Two anions are bonded within 2.1 Å, or 2.3 with Cl. A metal's count of O leaves out an added O₂. Its bond to O is broken or made if it passes that length by 0.15 Å on both sides. Coordinates are in Å from the middle of the defect's anions, or from the O that has most of a lone hole, as are a form's distances to the chosen site and to other forms. The film's change leaves out any atom that is added or taken out, with its bonds.", "film's_making": "The film is modelled by 6 cubic, periodic and stoichiometric cells of 168 atoms, with no surface and no hydrogen of their own. A learned potential cooled each from a melt, at 10 K/ps from 1,900 to 700 K, at no pressure. 2 more of this film's cells were dropped for beginning to crystallise. r²SCAN relaxed the cells to zero pressure, though a cube keeps a shear stress of about 1 GPa, and aged them: it put a vacancy (neutral, and +2) or a proton at each O, or a hydride beside each metal atom, relaxed, undid that and relaxed again, and kept any form that was over 0.04 eV lower with no O–O or metal–metal bond. A wider search can still find lower ones. A sputtered or ALD film isn't made so, and its structure may differ.", "known_errors": "At 30 sites of ten such defects in three compositions, r²SCAN's search was repeated with up to twice the starts and other random shakes. Of their 55 forms, 51 kept their energy within 0.05 eV. The other four differed by 0.3 to 0.5 eV (20 to 35% of r²SCAN's mean gap), two each way, so a search can miss a lower form. In cells four times as large, relaxed again in r²SCAN at the lower cutoff and with no new search, 55 formation energies moved by 0.13 eV, and 39 levels by 0.12 (root mean squares; both about 9% of that gap). Those of charged added O, of two holes and of two trapped electrons moved by up to 0.5. At the same structures, 16 r²SCAN levels differed in VASP by 0.04 eV, and 47 formation energies by 0.08 (root mean squares; 3 and 6% of that gap).", "lab_check": "No energy or level of this defect in an amorphous film was compared with a measurement, so those and their trends with composition are unchecked. In crystals, the enthalpies of making ZnCl₂, GaCl₃ and InCl₃ from their metals' oxides and Cl₂, with O₂ given off, were compared with measured ones, at 298 K and with r²SCAN's harmonic modes. HSE06's were 0.06 eV off for each Cl (a root mean square; 25% of these small enthalpies), within our bar of 0.2 eV, r²SCAN's 28%, DD-PBE0's 24% and HISS's 9%. HSE06's changes between metals were off by 12% of the measured changes, within our bar of 50%. None has dispersion, which would lower these open crystals, so errors may cancel there. HSE06's gap of amorphous InGaZnO₄ is 21% under measured ones, and DD-PBE0's and HISS's are 8 to 9% over.", "cell": {"atoms": "In32 Ga16 Zn24 O96", "side_Å": 12.83, "film's_density_g/cm³": 6.04}, "site": "cell 1, site 121, an O that was chosen at random, apart from its cell's others", "cell's_gap_eV": {"r²SCAN": 1.17, "HSE06": 2.24, "DD-PBE0": 3.1, "HISS": 3.19, "HSE06, relaxed": 2.29}, "calculated_static_permittivity_in_the_correction": 13.1, "charges": [{"charge": "−1", "starting_structures": "54", "it_is": "a chloride ion", "its_anions": [{"atom": "Cl", "its_metals_(and_how_many_O_each_has)": "Zn at 2.39 Å (4 O), Zn at 2.44 Å (4 O), Zn at 2.54 Å (4 O)", "Bader_charge_e": -0.68}], "from_the_chosen_site_Å": 7.63, "film's_change": {"furthest_move": "O by 0.57 Å", "move_over_0.5_Å": "1 O", "bonds_broken": "1 Zn–O", "bonds_made": "1 In–O and 1 Zn–O"}, "atoms_within_3.5_Å_xyz": "Cl 0.00 0.00 0.00; Zn -0.83 0.37 2.21; Zn 0.47 1.97 -1.37; Zn -0.70 -0.93 -2.26; O 0.65 -2.29 -1.48; O -2.46 -0.56 -1.38; O 1.83 2.28 0.19; Zn -2.39 -1.72 0.29; O -0.63 2.28 1.81; Ga 2.36 -1.66 -1.02; O 0.38 0.54 -3.03; O 2.87 -0.93 0.73; Zn -2.45 1.37 -1.38; O -1.68 -1.48 2.20; O 0.96 0.23 3.05; Zn 1.82 -1.33 2.32; Ga 3.08 0.94 0.42; O -1.25 2.86 -1.48; O 0.98 -2.95 1.53; O 3.14 0.08 -1.49", "its_own_atoms'_wavenumbers_cm⁻¹": [266, 202, 174], "formation_energy_eV": {"r²SCAN": -0.76, "HSE06": -0.62, "DD-PBE0": -1.03, "HISS": -1.18, "HSE06, relaxed": -0.65}, "of_which_the_images'_correction_in_r²SCAN_eV": 0.1, "to_add_for_a_free_energy_eV": {"against": "1 bar of Cl₂", "100 °C": 0.35}}], "note_on_the_runs": "A run of rough relaxations has up to four, with the time of all and the steps of the longest.", "run_times": ["rough r²SCAN relaxations of a search, in our DFT code, 16 runs (168 to 169 atoms): 75 to 1,646 s each on 4 vCPUs (AMD EPYC, Intel Xeon).", "relaxations with a learned potential, and not DFT (169 atoms): 6 s on one shared H100.", "r²SCAN relaxation and single point, in our DFT code (169 atoms): 235 s on 8 vCPUs (Intel Xeon).", "single points in HSE06, DD-PBE0, HISS, with the search for lower states, in our DFT code (169 atoms): 48 s on one H100.", "HSE06 relaxation and single point, in our DFT code (169 atoms): 43 s on one H100.", "r²SCAN force constants by finite differences, in our DFT code, 2 runs (168 to 169 atoms): 254 to 373 s each on 8 vCPUs (AMD EPYC, Intel Xeon).", "the molecule Cl₂ in each method, with its modes, in our DFT code (2 atoms): 168 s on 8 vCPUs (AMD EPYC).", "rough r²SCAN relaxations of a search, in our DFT code (168 atoms): 52 s on 8 vCPUs (AMD EPYC).", "r²SCAN relaxation and single point, in our DFT code (168 atoms): 16 s on one H200.", "single points in HSE06, DD-PBE0, HISS, with the search for lower states, in our DFT code (168 atoms): 43 s on one H200.", "HSE06 relaxation and single point, in our DFT code (168 atoms): 34 s on one H200.", "single points in r²SCAN, HSE06, DD-PBE0, HISS, with the search for lower states, in our DFT code (168 atoms): 123 s on one H200.", "single points in HSE06, with the search for lower states, in our DFT code (168 atoms): 40 s on one H200."]}